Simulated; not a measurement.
{"formula": "LiAgIn2S4", "space_group": "I-4", "property": "elastic stiffness", "method": {"name": "r²SCAN, from the stresses under strains of about 1% with the atoms relaxed, at 0 K", "program": "dft", "known_error": "In our tests of r²SCAN on semiconductors and insulators without moments, the bulk modulus was typically 6% from the measured one (167 crystals), and the shear modulus 4%, mostly too high (57)."}, "notes": ["The constants are the independent ones, in Voigt's notation, with x along a and y in the plane of a and b.", "The first three moduli are a polycrystal's, as Hill's means of Reuss's and Voigt's bounds, and they give the sound speeds and the Debye temperature. The hydrostatic bulk modulus is a single crystal's, in the limit of zero pressure. The minimum conductivity is Cahill's estimate of what vibrations alone would carry in the same solid fully disordered, at high temperature, and isn't the crystal's.", "An elastically stable crystal can still have unstable vibrations.", "The remaining notes are on the crystal's structure and ground state.", "r²SCAN puts Cu's and Ag's filled d levels too high, so such a compound's gap is typically 0.6 to 1.1 eV too narrow, and can close."], "structure": {"cell": {"a": 5.807, "c": 11.26}, "sites": [["Li", "2a", 0, 0, 0], ["Ag", "2c", 0, 0.5, 0.25], ["In", "2b", 0, 0, 0.5], ["In", "2d", 0, 0.5, 0.75], ["S", "8g", 0.2416, 0.254, 0.8791]], "relaxed_in": "r²SCAN", "starting_structure": "a calculated one, made by putting other elements into a structure from the Materials Project or the Crystallography Open Database and relaxing it with the learned potential PET-OMat"}, "values": {"bulk_modulus_GPa": 47.8, "shear_modulus_GPa": 16.3, "young_modulus_GPa": 44.0, "poisson_ratio": 0.35, "elastically_stable": true, "elastic_constants_GPa": {"C11": 59.2, "C12": 39.9, "C13": 42.6, "C33": 62.1, "C44": 24.6, "C66": 22.8, "C16": 0.5}, "density_g_per_cm3": 4.13, "hydrostatic_bulk_modulus_GPa": 47.7, "bulk_modulus_bounds_GPa": [47.7, 47.9], "shear_modulus_bounds_GPa": [14.6, 18.1], "universal_anisotropy_index": 1.2, "bulk_over_shear_modulus": 2.92, "young_moduli_along_x_y_z_GPa": [26.2, 26.2, 25.5], "linear_compressibilities_along_x_y_z_per_TPa": [7.72, 7.72, 5.51], "longitudinal_sound_speed_km_per_s": 4.1, "transverse_sound_speed_km_per_s": 1.99, "mean_sound_speed_km_per_s": 2.23, "debye_temperature_K": 231, "minimum_lattice_thermal_conductivity_W_per_m_K": 0.54}, "ground_state": {"method": "r²SCAN", "program": "dft", "energy_above_hull_meV_per_atom": 0, "magnetic_order": "none"}, "run_times": {"this_property": ["r²SCAN relaxation in a fixed cell for the elastic constants, 4 runs (8 atoms, 5×5×5 k-mesh): from 11 s (5 steps) to 32 s (4 steps) on 16 vCPUs, summing to 76 s.", "r²SCAN relaxation in a fixed cell for the elastic constants (8 atoms, 5×5×5 k-mesh, 1 step): 18 s on 4 vCPUs (Intel Xeon).", "Together these used 21 vCPU-minutes."]}}